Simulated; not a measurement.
{"formula": "Ba6Bi2SbP", "space_group": "P2_1/c", "property": "Mössbauer parameters", "of": {"nucleus": "121Sb"}, "method": {"name": "r²SCAN+rVV10", "program": "dft", "known_error": "In our tests its isomer shifts missed 16 measured ones by 0.5 mm/s on average, and its quadrupole couplings missed 83 measured ones of various elements, three of them Sb's, by 10% in the median."}, "notes": ["The parameters are for atoms at rest. Velocities are for the γ ray of 37.13 keV. The coupling is eQVzz, for the ground level's tabulated quadrupole moment Q of −543 mb (Stone, IAEA, INDC(NDS)-0833, 2021).", "The isomer shift is against InSb, from the density at the nucleus by a straight line that is fitted to the measured shifts of 16 sites. In our tests that line put InSb itself at +0.47 mm/s, and not at zero. How well it ranks similar crystals hasn't been tested.", "Spin–orbit coupling is left out, which can move the gradients at and beside Bi and Sb. In our tests it moved some heavy elements' by next to nothing, and Bi's in Bi₂Se₃ by over half.", "The remaining notes are on the crystal's structure and ground state.", "Without spin–orbit coupling, the gap in r²SCAN+rVV10 of a compound of Pb, Bi or Po can be far wider than the real one, as it is in PbTe and Bi₂Te₃.", "With spin–orbit coupling a gap in r²SCAN+rVV10 is usually too narrow, so it needn't be nearer the real one than the gap without."], "values": {"sites": {"Sb": {"isomer_shift_mm_per_s": 0.99, "quadrupole_coupling_mm_per_s": -3.27, "Vzz_1e21_V_per_m2": 7.46, "asymmetry": 0.39, "Vzz_axis": "at 52° to its shortest bond (to Ba)"}}}, "structure": {"cell": {"a": 8.42, "b": 9.091, "c": 14.648, "beta": 125.04}, "sites": [["Ba", "4e", 0.1304, 0.181, 0.4357], ["Ba", "4e", 0.2569, 0.6978, 0.4319], ["Ba", "4e", 0.3959, 0.0655, 0.2595], ["Bi", "4e", 0.2219, 0.0799, 0.7494], ["Sb", "2a", 0, 0, 0], ["P", "2d", 0.5, 0, 0.5]], "relaxed_in": "r²SCAN+rVV10", "starting_structure": "a calculated one from the Alexandria database"}, "ground_state": {"method": "r²SCAN+rVV10", "program": "dft", "energy_above_hull_meV_per_atom": 45, "magnetic_order": "none"}, "notes_on_the_results": {"notes": ["By Löwdin's projections, Sb's valence shell holds 1.52 s and 4.04 p electrons, of which the p orbital along the axis of Vzz holds 1.33 electrons, and the two across it 1.36 each on average. These counts move charge from anions to cations, so they compare only between sites with like neighbours, and to about 0.03 electron. In our tests an imbalance of under 0.2 electron followed the gradient poorly. In a few test crystals an s electron was worth about −19 mm/s of shift, and a p electron +1."]}, "run_times": {"this_property": ["r²SCAN+rVV10 single point with electric field gradients (20 atoms, 54 k-points): 25 s on 16 vCPUs (AMD EPYC).", "r²SCAN+rVV10 single point (20 atoms, 54 k-points): 41 s on 16 vCPUs (AMD EPYC).", "Together these used 18 vCPU-minutes."]}}